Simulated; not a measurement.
{"material": "amorphous P₀.₇Si₀.₃O₂.₀₁N₀.₂₂ on GaN", "family": "amorphous insulators on GaN and silicon carbide", "design": {"channel": "GaN", "host": "P", "guest": "Si", "share": 0.3, "nitrogen": 0.1}, "what": "one periodic stack of amorphous P₀.₇Si₀.₃O₂.₀₁N₀.₂₂ and GaN(0001), with two interfaces", "formula": "Ga120H18N130O81P26Si11", "method": "Quenched from the melt with the learned potential PET-MAD, and partly relaxed in r²SCAN with the channel's inner planes held. The barriers use this stack's line-up, HSE06 edges for the channel, and dielectric-dependent PBE0 edges for the vibrating glass. The channel is two mirrored halves, whose backs are capped with hydrogen and face each other across a gap.", "check_against_measurements": {"summary": "Barriers for holes were compared with 18 photoemission values from three groups, mostly of simple oxides on GaN. A change of insulator within one group's values was 0.63 eV off, against 1.03 eV for predicting no change, but among the metal oxides alone it was hardly better than predicting no change. Barriers for electrons failed the same check (1.6 eV off, no better than no change), and oxynitrides, the interface's own dipole and the other properties are unchecked.", "properties": {"barrier for holes": {"bar": "missed, with an error in a change of 0.63 eV, where 0.5 was allowed and predicting no change gives 1.03", "least_change_taken_as_resolved": "0.65 eV"}}, "failed": {"barrier for electrons": "an error in a change of 1.63 eV, against a bar of 0.50 and 1.60 for predicting no change"}}, "known_limit": "Against 12 measured cases on GaN and SiC, ten of this method's conduction edges were within about 0.8 eV, as often high as low. MgO's was about 3 eV too low, and that of an oxide of Al and Ti 1.5 eV too high. So a change in the barrier for electrons between insulators was no better than predicting none.", "caveats": ["By our own rule, a cell is partly crystallised if its cations' strongest Bragg peak is over half a perfect crystal's. Glassy ones have 0.15 to 0.4 of it, and some lie between.", "The hybrid's gaps of these glasses can miss those of real films by about 2 eV either way. Silica's is 9.9 eV against a measured 8.9 (Afanas'ev and Stesmans, 2000), and MgO's barriers on GaN are 2.3 eV for holes and 0.1 for electrons, against a measured 1.2 and 2.8 (Supardan and colleagues, 2019)."], "quench_ps": 13.8, "partly_crystallised": false, "strongest_bragg_peak_of_the_cations": 0.259, "barriers_ev": {"electrons": null, "holes": null}, "r2scan_gap_at_one_k_point_ev": 0.185, "largest_force_left_ev_angstrom": 0.135, "structure_from_learned_potential": {"lattice_angstrom": [[9.567, 5.524, 0.0], [-9.567, 5.524, 0.0], [0.0, 0.0, 48.279]], "sites_fractional": [["Ga", 0.9985, 0.5, 0.5824], ["Ga", 0.1621, 0.8438, 0.5785], ["Ga", 0.9974, 0.002, 0.5813], ["Ga", 0.1666, 0.3373, 0.5811], ["Ga", 0.3301, 0.6718, 0.5817], ["Ga", 0.334, 0.1726, 0.5805], ["Ga", 0.499, 0.5039, 0.5771], ["Ga", 0.6614, 0.8322, 0.5815], ["Ga", 0.5023, 0.0045, 0.5822], ["Ga", 0.6655, 0.3387, 0.5825], ["Ga", 0.8288, 0.6635, 0.5831], ["Ga", 0.8324, 0.1725, 0.5792], ["N", 0.1631, 0.673, 0.5692], ["N", 0.336, 0.0056, 0.5681], ["N", 0.1642, 0.1679, 0.5682], ["N", 0.3294, 0.5063, 0.5672], ["N", 0.4968, 0.8363, 0.5683], ["N", 0.5006, 0.3358, 0.5666], ["N", 0.6677, 0.6704, 0.5678], ["N", 0.8311, 0.0027, 0.567], ["N", 0.6649, 0.1717, 0.5684], ["N", 0.8344, 0.5012, 0.5682], ["N", 0.9897, 0.8319, 0.5677], ["N", 0.0013, 0.3356, 0.5677], ["Ga", 0.1659, 0.6668, 0.5278], ["Ga", 0.3346, 0.0013, 0.5273], ["Ga", 0.166, 0.1666, 0.5276], ["Ga", 0.3321, 0.5009, 0.527], ["Ga", 0.4998, 0.8338, 0.5277], ["Ga", 0.5007, 0.333, 0.5268], ["Ga", 0.6682, 0.6681, 0.5273], ["Ga", 0.8331, 0.0001, 0.5271], ["Ga", 0.6661, 0.1676, 0.5277], ["Ga", 0.8335, 0.5001, 0.528], ["Ga", 0.9973, 0.8326, 0.5273], ["Ga", 0.0004, 0.3337, 0.5273], ["N", 0.0, 0.5, 0.5141], ["N", 0.1667, 0.8333, 0.5141], ["N", 0.0, 0.0, 0.5141], ["N", 0.1667, 0.3333, 0.5141], ["N", 0.3333, 0.6667, 0.5141], ["N", 0.3333, 0.1667, 0.5141], ["N", 0.5, 0.5, 0.5141], ["N", 0.6667, 0.8333, 0.5141], ["N", 0.5, 0.0, 0.5141], ["N", 0.6667, 0.3333, 0.5141], ["N", 0.8333, 0.6667, 0.5141], ["N", 0.8333, 0.1667, 0.5141], ["Ga", 0.0, 0.5, 0.4736], ["Ga", 0.1667, 0.8333, 0.4736], ["Ga", 0.0, 0.0, 0.4736], ["Ga", 0.1667, 0.3333, 0.4736], ["Ga", 0.3333, 0.6667, 0.4736], ["Ga", 0.3333, 0.1667, 0.4736], ["Ga", 0.5, 0.5, 0.4736], ["Ga", 0.6667, 0.8333, 0.4736], ["Ga", 0.5, 0.0, 0.4736], ["Ga", 0.6667, 0.3333, 0.4736], ["Ga", 0.8333, 0.6667, 0.4736], ["Ga", 0.8333, 0.1667, 0.4736], ["N", 0.1667, 0.6667, 0.4603], ["N", 0.3333, 1.0, 0.4603], ["N", 0.1667, 0.1667, 0.4603], ["N", 0.3333, 0.5, 0.4603], ["N", 0.5, 0.8333, 0.4603], ["N", 0.5, 0.3333, 0.4603], ["N", 0.6667, 0.6667, 0.4603], ["N", 0.8333, 1.0, 0.4603], ["N", 0.6667, 0.1667, 0.4603], ["N", 0.8333, 0.5, 0.4603], ["N", 0.0, 0.8333, 0.4603], ["N", 1.0, 0.3333, 0.4603], ["Ga", 0.1667, 0.6667, 0.4198], ["Ga", 0.3333, 1.0, 0.4198], ["Ga", 0.1667, 0.1667, 0.4198], ["Ga", 0.3333, 0.5, 0.4198], ["Ga", 0.5, 0.8333, 0.4198], ["Ga", 0.5, 0.3333, 0.4198], ["Ga", 0.6667, 0.6667, 0.4198], ["Ga", 0.8333, 1.0, 0.4198], ["Ga", 0.6667, 0.1667, 0.4198], ["Ga", 0.8333, 0.5, 0.4198], ["Ga", 0.0, 0.8333, 0.4198], ["Ga", 1.0, 0.3333, 0.4198], ["N", 0.0, 0.5, 0.4065], ["N", 0.1667, 0.8333, 0.4065], ["N", 0.0, 0.0, 0.4065], ["N", 0.1667, 0.3333, 0.4065], ["N", 0.3333, 0.6667, 0.4065], ["N", 0.3333, 0.1667, 0.4065], ["N", 0.5, 0.5, 0.4065], ["N", 0.6667, 0.8333, 0.4065], ["N", 0.5, 0.0, 0.4065], ["N", 0.6667, 0.3333, 0.4065], ["N", 0.8333, 0.6667, 0.4065], ["N", 0.8333, 0.1667, 0.4065], ["Ga", 0.0, 0.5, 0.366], ["Ga", 0.1667, 0.8333, 0.366], ["Ga", 0.0, 0.0, 0.366], ["Ga", 0.1667, 0.3333, 0.366], ["Ga", 0.3333, 0.6667, 0.366], ["Ga", 0.3333, 0.1667, 0.366], ["Ga", 0.5, 0.5, 0.366], ["Ga", 0.6667, 0.8333, 0.366], ["Ga", 0.5, 0.0, 0.366], ["Ga", 0.6667, 0.3333, 0.366], ["Ga", 0.8333, 0.6667, 0.366], ["Ga", 0.8333, 0.1667, 0.366], ["N", 0.1667, 0.6667, 0.3527], ["N", 0.3333, 1.0, 0.3527], ["N", 0.1667, 0.1667, 0.3527], ["N", 0.3333, 0.5, 0.3527], ["N", 0.5, 0.8333, 0.3527], ["N", 0.5, 0.3333, 0.3527], ["N", 0.6667, 0.6667, 0.3527], ["N", 0.8333, 1.0, 0.3527], ["N", 0.6667, 0.1667, 0.3527], ["N", 0.8333, 0.5, 0.3527], ["N", 0.0, 0.8333, 0.3527], ["N", 1.0, 0.3333, 0.3527], ["H", 0.3333, 1.0, 0.3316], ["H", 0.1667, 0.1667, 0.3316], ["H", 0.3333, 0.5, 0.3316], ["H", 0.5, 0.8333, 0.3316], ["H", 0.6667, 0.6667, 0.3316], ["H", 0.6667, 0.1667, 0.3316], ["H", 0.8333, 0.5, 0.3316], ["H", 0.0, 0.8333, 0.3316], ["H", 1.0, 0.3333, 0.3316], ["Ga", 0.0007, 0.5033, 0.9998], ["Ga", 0.166, 0.8316, 0.001], ["Ga", 0.002, 0.999, 0.0008], ["Ga", 0.1655, 0.329, 0.9972], ["Ga", 0.345, 0.6694, 0.0001], ["Ga", 0.3353, 0.1658, 0.0008], ["Ga", 0.494, 0.4927, 0.0011], ["Ga", 0.6536, 0.82, 0.9959], ["Ga", 0.5002, 0.9998, 0.0024], ["Ga", 0.6665, 0.3338, 0.0021], ["Ga", 0.8315, 0.666, 0.0021], ["Ga", 0.833, 0.1641, 0.0065], ["N", 0.1725, 0.6655, 0.0122], ["N", 0.331, 0.9968, 0.0138], ["N", 0.168, 0.1656, 0.0126], ["N", 0.3256, 0.4944, 0.0135], ["N", 0.5053, 0.8389, 0.0145], ["N", 0.4996, 0.3307, 0.0146], ["N", 0.6621, 0.663, 0.0129], ["N", 0.8295, 0.9943, 0.012], ["N", 0.6684, 0.1676, 0.0148], ["N", 0.8334, 0.4993, 0.0137], ["N", 0.0008, 0.8325, 0.0148], ["N", 0.9999, 0.335, 0.012], ["Ga", 0.1685, 0.6669, 0.0534], ["Ga", 0.3325, 0.9995, 0.0542], ["Ga", 0.1672, 0.1671, 0.0534], ["Ga", 0.3318, 0.4991, 0.0536], ["Ga", 0.5014, 0.8338, 0.0542], ["Ga", 0.4996, 0.3334, 0.0545], ["Ga", 0.6656, 0.6667, 0.0535], ["Ga", 0.832, 0.9967, 0.0537], ["Ga", 0.6659, 0.1668, 0.0552], ["Ga", 0.8335, 0.5001, 0.0542], ["Ga", 0.0006, 0.8334, 0.0545], ["Ga", 0.0023, 0.3355, 0.0539], ["N", 0.0, 0.5, 0.0671], ["N", 0.1667, 0.8333, 0.0671], ["N", 0.0, 0.0, 0.0671], ["N", 0.1667, 0.3333, 0.0671], ["N", 0.3333, 0.6667, 0.0671], ["N", 0.3333, 0.1667, 0.0671], ["N", 0.5, 0.5, 0.0671], ["N", 0.6667, 0.8333, 0.0671], ["N", 0.5, 0.0, 0.0671], ["N", 0.6667, 0.3333, 0.0671], ["N", 0.8333, 0.6667, 0.0671], ["N", 0.8333, 0.1667, 0.0671], ["Ga", 0.0, 0.5, 0.1076], ["Ga", 0.1667, 0.8333, 0.1076], ["Ga", 0.0, 0.0, 0.1076], ["Ga", 0.1667, 0.3333, 0.1076], ["Ga", 0.3333, 0.6667, 0.1076], ["Ga", 0.3333, 0.1667, 0.1076], ["Ga", 0.5, 0.5, 0.1076], ["Ga", 0.6667, 0.8333, 0.1076], ["Ga", 0.5, 0.0, 0.1076], ["Ga", 0.6667, 0.3333, 0.1076], ["Ga", 0.8333, 0.6667, 0.1076], ["Ga", 0.8333, 0.1667, 0.1076], ["N", 0.1667, 0.6667, 0.1209], ["N", 0.3333, 1.0, 0.1209], ["N", 0.1667, 0.1667, 0.1209], ["N", 0.3333, 0.5, 0.1209], ["N", 0.5, 0.8333, 0.1209], ["N", 0.5, 0.3333, 0.1209], ["N", 0.6667, 0.6667, 0.1209], ["N", 0.8333, 1.0, 0.1209], ["N", 0.6667, 0.1667, 0.1209], ["N", 0.8333, 0.5, 0.1209], ["N", 0.0, 0.8333, 0.1209], ["N", 1.0, 0.3333, 0.1209], ["Ga", 0.1667, 0.6667, 0.1614], ["Ga", 0.3333, 1.0, 0.1614], ["Ga", 0.1667, 0.1667, 0.1614], ["Ga", 0.3333, 0.5, 0.1614], ["Ga", 0.5, 0.8333, 0.1614], ["Ga", 0.5, 0.3333, 0.1614], ["Ga", 0.6667, 0.6667, 0.1614], ["Ga", 0.8333, 1.0, 0.1614], ["Ga", 0.6667, 0.1667, 0.1614], ["Ga", 0.8333, 0.5, 0.1614], ["Ga", 0.0, 0.8333, 0.1614], ["Ga", 1.0, 0.3333, 0.1614], ["N", 0.0, 0.5, 0.1746], ["N", 0.1667, 0.8333, 0.1746], ["N", 0.0, 0.0, 0.1746], ["N", 0.1667, 0.3333, 0.1746], ["N", 0.3333, 0.6667, 0.1746], ["N", 0.3333, 0.1667, 0.1746], ["N", 0.5, 0.5, 0.1746], ["N", 0.6667, 0.8333, 0.1746], ["N", 0.5, 0.0, 0.1746], ["N", 0.6667, 0.3333, 0.1746], ["N", 0.8333, 0.6667, 0.1746], ["N", 0.8333, 0.1667, 0.1746], ["Ga", 0.0, 0.5, 0.2152], ["Ga", 0.1667, 0.8333, 0.2152], ["Ga", 0.0, 0.0, 0.2152], ["Ga", 0.1667, 0.3333, 0.2152], ["Ga", 0.3333, 0.6667, 0.2152], ["Ga", 0.3333, 0.1667, 0.2152], ["Ga", 0.5, 0.5, 0.2152], ["Ga", 0.6667, 0.8333, 0.2152], ["Ga", 0.5, 0.0, 0.2152], ["Ga", 0.6667, 0.3333, 0.2152], ["Ga", 0.8333, 0.6667, 0.2152], ["Ga", 0.8333, 0.1667, 0.2152], ["N", 0.1667, 0.6667, 0.2284], ["N", 0.3333, 1.0, 0.2284], ["N", 0.1667, 0.1667, 0.2284], ["N", 0.3333, 0.5, 0.2284], ["N", 0.5, 0.8333, 0.2284], ["N", 0.5, 0.3333, 0.2284], ["N", 0.6667, 0.6667, 0.2284], ["N", 0.8333, 1.0, 0.2284], ["N", 0.6667, 0.1667, 0.2284], ["N", 0.8333, 0.5, 0.2284], ["N", 0.0, 0.8333, 0.2284], ["N", 1.0, 0.3333, 0.2284], ["H", 0.3333, 1.0, 0.2496], ["H", 0.1667, 0.1667, 0.2496], ["H", 0.3333, 0.5, 0.2496], ["H", 0.5, 0.8333, 0.2496], ["H", 0.6667, 0.6667, 0.2496], ["H", 0.6667, 0.1667, 0.2496], ["H", 0.8333, 0.5, 0.2496], ["H", 0.0, 0.8333, 0.2496], ["H", 1.0, 0.3333, 0.2496], ["Si", 0.2979, 0.1212, 0.7289], ["O", 0.0701, 0.8769, 0.8835], ["Si", 0.7166, 0.2576, 0.8739], ["N", 0.4231, 0.4878, 0.8642], ["O", 0.3533, 0.227, 0.618], ["O", 0.0566, 0.134, 0.6765], ["Si", 0.0591, 0.994, 0.6872], ["Si", 0.8015, 0.5487, 0.859], ["O", 0.0034, 0.3219, 0.664], ["O", 0.5183, 0.159, 0.9227], ["O", 0.9106, 0.0718, 0.9094], ["O", 0.9211, 0.1982, 0.7086], ["O", 0.8213, 0.6629, 0.8833], ["O", 0.5011, 0.3543, 0.9016], ["O", 0.7643, 0.2221, 0.8446], ["P", 0.9516, 0.7737, 0.8986], ["N", 0.4917, 0.5252, 0.8102], ["O", 0.9401, 0.4433, 0.7097], ["Si", 0.756, 0.4989, 0.639], ["O", 0.5227, 0.7767, 0.7541], ["O", 0.9943, 0.6815, 0.9196], ["P", 0.8813, 0.7859, 0.7833], ["O", 0.1811, 0.357, 0.7032], ["O", 0.3326, 0.6939, 0.6202], ["O", 0.8773, 0.8286, 0.9196], ["O", 0.2525, 0.0303, 0.7565], ["N", 0.4057, 0.4929, 0.7575], ["P", 0.5193, 0.5203, 0.6717], ["O", 0.5255, 0.6512, 0.6648], ["Si", 0.1607, 0.3591, 0.933], ["O", 0.9721, 0.2282, 0.8664], ["P", 0.9125, 0.2433, 0.837], ["O", 0.7886, 0.4178, 0.7498], ["N", 0.6719, 0.8618, 0.6202], ["O", 0.1477, 0.9565, 0.6108], ["P", 0.756, 0.4837, 0.7753], ["O", 0.0234, 0.334, 0.9146], ["O", 0.0394, 0.8945, 0.7844], ["P", 0.1677, 0.9165, 0.6394], ["O", 0.6524, 0.5046, 0.8456], ["O", 0.7781, 0.1983, 0.8979], ["O", 0.9085, 0.154, 0.8149], ["O", 0.874, 0.484, 0.6573], ["P", 0.3944, 0.6405, 0.7534], ["Si", 0.4234, 0.5759, 0.9478], ["O", 0.503, 0.0307, 0.62], ["N", 0.2746, 0.0557, 0.81], ["O", 0.8737, 0.6452, 0.7737], ["O", 0.3321, 0.5808, 0.7233], ["O", 0.1393, 0.7973, 0.9624], ["O", 0.1971, 0.2463, 0.8158], ["O", 0.6219, 0.49, 0.7668], ["O", 0.9527, 0.0168, 0.6199], ["O", 0.0208, 0.4654, 0.6181], ["P", 0.2696, 0.7112, 0.6469], ["O", 0.6408, 0.2978, 0.9643], ["O", 0.5496, 0.1226, 0.6737], ["O", 0.0536, 0.9022, 0.66], ["O", 0.7972, 0.7749, 0.8071], ["Si", 0.4495, 0.0058, 0.6505], ["O", 0.7853, 0.4209, 0.8786], ["O", 0.3894, 0.8454, 0.662], ["P", 0.2026, 0.6791, 0.7906], ["O", 0.0335, 0.5615, 0.7918], ["Si", 0.0147, 0.4735, 0.6513], ["Si", 0.4156, 0.4449, 0.8968], ["O", 0.5154, 0.0337, 0.9646], ["O", 0.4542, 0.4667, 0.9646], ["O", 0.8293, 0.6415, 0.6208], ["P", 0.4941, 0.4603, 0.8395], ["O", 0.4786, 0.4921, 0.6149], ["O", 0.7326, 0.8287, 0.9601], ["O", 0.8201, 0.144, 0.6188], ["O", 0.1958, 0.6575, 0.8251], ["N", 0.9441, 0.6063, 0.8402], ["N", 0.2732, 0.6131, 0.7746], ["O", 0.375, 0.1581, 0.9635], ["O", 0.3138, 0.27, 0.7296], ["N", 0.1681, 0.593, 0.6655], ["O", 0.1118, 0.2702, 0.9616], ["O", 0.9192, 0.8966, 0.7055], ["O", 0.4831, 0.4731, 0.7025], ["P", 0.2081, 0.9531, 0.7854], ["O", 0.6665, 0.114, 0.7171], ["P", 0.5831, 0.1803, 0.7034], ["O", 0.9945, 0.968, 0.9627], ["O", 0.4661, 0.709, 0.9689], ["P", 0.4764, 0.453, 0.7819], ["P", 0.9998, 0.6764, 0.9518], ["O", 0.2133, 0.3484, 0.6193], ["P", 0.8303, 0.4732, 0.7176], ["N", 0.8684, 0.6948, 0.9628], ["P", 0.7698, 0.068, 0.7042], ["P", 0.0505, 0.265, 0.6877], ["P", 0.9209, 0.1979, 0.8979], ["P", 0.354, 0.3604, 0.6267], ["O", 0.307, 0.0209, 0.6533], ["O", 0.7392, 0.0157, 0.6759], ["O", 0.0107, 0.4078, 0.8331], ["O", 0.8292, 0.8239, 0.7548], ["Si", 0.3449, 0.4325, 0.723], ["O", 0.2627, 0.3416, 0.9114], ["O", 0.9795, 0.5362, 0.9618], ["O", 0.4303, 0.2907, 0.835], ["O", 0.8209, 0.599, 0.7135], ["O", 0.487, 0.5849, 0.9171], ["O", 0.2541, 0.5207, 0.9444], ["O", 0.1705, 0.78, 0.6342], ["P", 0.3076, 0.2118, 0.8125], ["P", 0.4497, 0.1966, 0.8965], ["O", 0.3022, 0.1014, 0.8931], ["O", 0.6711, 0.3618, 0.62], ["P", 0.8677, 0.8365, 0.9515], ["O", 0.6436, 0.4997, 0.6626], ["N", 0.2331, 0.8279, 0.7836], ["P", 0.8964, 0.9488, 0.7345], ["O", 0.0227, 0.0744, 0.7436], ["O", 0.7651, 0.9684, 0.7278], ["O", 0.7453, 0.4102, 0.8009], ["O", 0.4516, 0.1303, 0.7207], ["O", 0.5484, 0.1843, 0.8744], ["P", 0.0298, 0.555, 0.8249], ["O", 0.4038, 0.289, 0.7843], ["P", 0.5103, 0.1632, 0.9544], ["O", 0.1969, 0.0284, 0.7038], ["O", 0.3793, 0.3789, 0.6586], ["O", 0.6725, 0.3365, 0.7037], ["P", 0.807, 0.0004, 0.6222]]}, "structure_after_r2scan": {"lattice_angstrom": [[9.567, 5.524, 0.0], [-9.567, 5.524, 0.0], [0.0, 0.0, 48.279]], "sites_fractional": [["Ga", 0.0001, 0.4971, 0.5828], ["Ga", 0.163, 0.8414, 0.5788], ["Ga", 0.9979, 0.9999, 0.5817], ["Ga", 0.168, 0.3355, 0.5818], ["Ga", 0.3318, 0.6698, 0.5816], ["Ga", 0.335, 0.1696, 0.5803], ["Ga", 0.5002, 0.5019, 0.5773], ["Ga", 0.6635, 0.8312, 0.5818], ["Ga", 0.5031, 0.0021, 0.5817], ["Ga", 0.667, 0.3363, 0.5822], ["Ga", 0.8302, 0.6604, 0.5833], ["Ga", 0.8332, 0.1693, 0.5799], ["N", 0.1642, 0.6712, 0.5693], ["N", 0.3366, 0.0032, 0.5678], ["N", 0.1649, 0.1659, 0.5683], ["N", 0.3304, 0.504, 0.5673], ["N", 0.4984, 0.8342, 0.5681], ["N", 0.5019, 0.334, 0.5664], ["N", 0.669, 0.6682, 0.568], ["N", 0.8326, 0.0012, 0.5669], ["N", 0.6668, 0.1695, 0.5683], ["N", 0.8365, 0.4992, 0.5681], ["N", 0.9907, 0.8304, 0.5678], ["N", 0.0023, 0.3324, 0.5678], ["Ga", 0.1659, 0.6666, 0.528], ["Ga", 0.3347, 0.001, 0.5273], ["Ga", 0.1659, 0.1665, 0.5278], ["Ga", 0.3321, 0.5005, 0.5272], ["Ga", 0.5001, 0.8336, 0.5277], ["Ga", 0.501, 0.333, 0.5269], ["Ga", 0.6685, 0.668, 0.5276], ["Ga", 0.8334, 0.0001, 0.5273], ["Ga", 0.6667, 0.1675, 0.5278], ["Ga", 0.8339, 0.5, 0.5281], ["Ga", 0.9972, 0.8325, 0.5275], ["Ga", 0.0005, 0.3331, 0.5275], ["N", 0.0, 0.5, 0.5141], ["N", 0.1667, 0.8333, 0.5141], ["N", 0.0, 0.0, 0.5141], ["N", 0.1667, 0.3333, 0.5141], ["N", 0.3333, 0.6667, 0.5141], ["N", 0.3333, 0.1667, 0.5141], ["N", 0.5, 0.5, 0.5141], ["N", 0.6667, 0.8333, 0.5141], ["N", 0.5, 0.0, 0.5141], ["N", 0.6667, 0.3333, 0.5141], ["N", 0.8333, 0.6667, 0.5141], ["N", 0.8333, 0.1667, 0.5141], ["Ga", 0.0, 0.5, 0.4736], ["Ga", 0.1667, 0.8333, 0.4736], ["Ga", 0.0, 0.0, 0.4736], ["Ga", 0.1667, 0.3333, 0.4736], ["Ga", 0.3333, 0.6667, 0.4736], ["Ga", 0.3333, 0.1667, 0.4736], ["Ga", 0.5, 0.5, 0.4736], ["Ga", 0.6667, 0.8333, 0.4736], ["Ga", 0.5, 0.0, 0.4736], ["Ga", 0.6667, 0.3333, 0.4736], ["Ga", 0.8333, 0.6667, 0.4736], ["Ga", 0.8333, 0.1667, 0.4736], ["N", 0.1667, 0.6667, 0.4603], ["N", 0.3333, 1.0, 0.4603], ["N", 0.1667, 0.1667, 0.4603], ["N", 0.3333, 0.5, 0.4603], ["N", 0.5, 0.8333, 0.4603], ["N", 0.5, 0.3333, 0.4603], ["N", 0.6667, 0.6667, 0.4603], ["N", 0.8333, 1.0, 0.4603], ["N", 0.6667, 0.1667, 0.4603], ["N", 0.8333, 0.5, 0.4603], ["N", 0.0, 0.8333, 0.4603], ["N", 1.0, 0.3333, 0.4603], ["Ga", 0.1667, 0.6667, 0.4198], ["Ga", 0.3333, 1.0, 0.4198], ["Ga", 0.1667, 0.1667, 0.4198], ["Ga", 0.3333, 0.5, 0.4198], ["Ga", 0.5, 0.8333, 0.4198], ["Ga", 0.5, 0.3333, 0.4198], ["Ga", 0.6667, 0.6667, 0.4198], ["Ga", 0.8333, 1.0, 0.4198], ["Ga", 0.6667, 0.1667, 0.4198], ["Ga", 0.8333, 0.5, 0.4198], ["Ga", 0.0, 0.8333, 0.4198], ["Ga", 1.0, 0.3333, 0.4198], ["N", 0.0, 0.5, 0.4065], ["N", 0.1667, 0.8333, 0.4065], ["N", 0.0, 0.0, 0.4065], ["N", 0.1667, 0.3333, 0.4065], ["N", 0.3333, 0.6667, 0.4065], ["N", 0.3333, 0.1667, 0.4065], ["N", 0.5, 0.5, 0.4065], ["N", 0.6667, 0.8333, 0.4065], ["N", 0.5, 0.0, 0.4065], ["N", 0.6667, 0.3333, 0.4065], ["N", 0.8333, 0.6667, 0.4065], ["N", 0.8333, 0.1667, 0.4065], ["Ga", 0.0, 0.5, 0.366], ["Ga", 0.1667, 0.8333, 0.366], ["Ga", 0.0, 0.0, 0.366], ["Ga", 0.1667, 0.3333, 0.366], ["Ga", 0.3333, 0.6667, 0.366], ["Ga", 0.3333, 0.1667, 0.366], ["Ga", 0.5, 0.5, 0.366], ["Ga", 0.6667, 0.8333, 0.366], ["Ga", 0.5, 0.0, 0.366], ["Ga", 0.6667, 0.3333, 0.366], ["Ga", 0.8333, 0.6667, 0.366], ["Ga", 0.8333, 0.1667, 0.366], ["N", 0.1667, 0.6667, 0.3527], ["N", 0.3333, 1.0, 0.3527], ["N", 0.1667, 0.1667, 0.3527], ["N", 0.3333, 0.5, 0.3527], ["N", 0.5, 0.8333, 0.3527], ["N", 0.5, 0.3333, 0.3527], ["N", 0.6667, 0.6667, 0.3527], ["N", 0.8333, 1.0, 0.3527], ["N", 0.6667, 0.1667, 0.3527], ["N", 0.8333, 0.5, 0.3527], ["N", 0.0, 0.8333, 0.3527], ["N", 1.0, 0.3333, 0.3527], ["H", 0.3333, 1.0, 0.3316], ["H", 0.1667, 0.1667, 0.3316], ["H", 0.3333, 0.5, 0.3316], ["H", 0.5, 0.8333, 0.3316], ["H", 0.6667, 0.6667, 0.3316], ["H", 0.6667, 0.1667, 0.3316], ["H", 0.8333, 0.5, 0.3316], ["H", 0.0, 0.8333, 0.3316], ["H", 1.0, 0.3333, 0.3316], ["Ga", 0.0012, 0.5034, 0.9995], ["Ga", 0.1666, 0.8315, 0.0006], ["Ga", 0.0023, 0.9989, 0.0005], ["Ga", 0.1668, 0.33, 0.9973], ["Ga", 0.3468, 0.6702, 0.9994], ["Ga", 0.3342, 0.1655, 0.0008], ["Ga", 0.4958, 0.4934, 0.0005], ["Ga", 0.653, 0.8187, 0.9947], ["Ga", 0.4998, 0.9993, 0.0021], ["Ga", 0.6652, 0.3325, 0.0008], ["Ga", 0.8325, 0.6665, 0.0012], ["Ga", 0.8336, 0.1643, 0.0057], ["N", 0.1734, 0.6654, 0.0121], ["N", 0.3308, 0.9967, 0.0139], ["N", 0.1677, 0.1658, 0.0128], ["N", 0.328, 0.4958, 0.0132], ["N", 0.506, 0.8393, 0.0144], ["N", 0.4998, 0.3309, 0.0143], ["N", 0.6638, 0.6639, 0.0126], ["N", 0.8299, 0.9945, 0.0118], ["N", 0.6688, 0.1678, 0.0143], ["N", 0.8325, 0.4985, 0.0132], ["N", 0.0016, 0.8324, 0.0147], ["N", 0.0005, 0.3354, 0.0119], ["Ga", 0.1687, 0.6669, 0.0532], ["Ga", 0.3323, 0.9993, 0.0541], ["Ga", 0.1671, 0.167, 0.0534], ["Ga", 0.3322, 0.4993, 0.0533], ["Ga", 0.5014, 0.8339, 0.054], ["Ga", 0.4998, 0.3335, 0.0542], ["Ga", 0.666, 0.6669, 0.0531], ["Ga", 0.8318, 0.9966, 0.0533], ["Ga", 0.666, 0.1669, 0.0548], ["Ga", 0.833, 0.5, 0.0538], ["Ga", 0.0006, 0.8333, 0.0543], ["Ga", 0.0021, 0.3354, 0.0537], ["N", 0.0, 0.5, 0.0671], ["N", 0.1667, 0.8333, 0.0671], ["N", 0.0, 0.0, 0.0671], ["N", 0.1667, 0.3333, 0.0671], ["N", 0.3333, 0.6667, 0.0671], ["N", 0.3333, 0.1667, 0.0671], ["N", 0.5, 0.5, 0.0671], ["N", 0.6667, 0.8333, 0.0671], ["N", 0.5, 0.0, 0.0671], ["N", 0.6667, 0.3333, 0.0671], ["N", 0.8333, 0.6667, 0.0671], ["N", 0.8333, 0.1667, 0.0671], ["Ga", 0.0, 0.5, 0.1076], ["Ga", 0.1667, 0.8333, 0.1076], ["Ga", 0.0, 0.0, 0.1076], ["Ga", 0.1667, 0.3333, 0.1076], ["Ga", 0.3333, 0.6667, 0.1076], ["Ga", 0.3333, 0.1667, 0.1076], ["Ga", 0.5, 0.5, 0.1076], ["Ga", 0.6667, 0.8333, 0.1076], ["Ga", 0.5, 0.0, 0.1076], ["Ga", 0.6667, 0.3333, 0.1076], ["Ga", 0.8333, 0.6667, 0.1076], ["Ga", 0.8333, 0.1667, 0.1076], ["N", 0.1667, 0.6667, 0.1209], ["N", 0.3333, 1.0, 0.1209], ["N", 0.1667, 0.1667, 0.1209], ["N", 0.3333, 0.5, 0.1209], ["N", 0.5, 0.8333, 0.1209], ["N", 0.5, 0.3333, 0.1209], ["N", 0.6667, 0.6667, 0.1209], ["N", 0.8333, 1.0, 0.1209], ["N", 0.6667, 0.1667, 0.1209], ["N", 0.8333, 0.5, 0.1209], ["N", 0.0, 0.8333, 0.1209], ["N", 1.0, 0.3333, 0.1209], ["Ga", 0.1667, 0.6667, 0.1614], ["Ga", 0.3333, 1.0, 0.1614], ["Ga", 0.1667, 0.1667, 0.1614], ["Ga", 0.3333, 0.5, 0.1614], ["Ga", 0.5, 0.8333, 0.1614], ["Ga", 0.5, 0.3333, 0.1614], ["Ga", 0.6667, 0.6667, 0.1614], ["Ga", 0.8333, 1.0, 0.1614], ["Ga", 0.6667, 0.1667, 0.1614], ["Ga", 0.8333, 0.5, 0.1614], ["Ga", 0.0, 0.8333, 0.1614], ["Ga", 1.0, 0.3333, 0.1614], ["N", 0.0, 0.5, 0.1746], ["N", 0.1667, 0.8333, 0.1746], ["N", 0.0, 0.0, 0.1746], ["N", 0.1667, 0.3333, 0.1746], ["N", 0.3333, 0.6667, 0.1746], ["N", 0.3333, 0.1667, 0.1746], ["N", 0.5, 0.5, 0.1746], ["N", 0.6667, 0.8333, 0.1746], ["N", 0.5, 0.0, 0.1746], ["N", 0.6667, 0.3333, 0.1746], ["N", 0.8333, 0.6667, 0.1746], ["N", 0.8333, 0.1667, 0.1746], ["Ga", 0.0, 0.5, 0.2152], ["Ga", 0.1667, 0.8333, 0.2152], ["Ga", 0.0, 0.0, 0.2152], ["Ga", 0.1667, 0.3333, 0.2152], ["Ga", 0.3333, 0.6667, 0.2152], ["Ga", 0.3333, 0.1667, 0.2152], ["Ga", 0.5, 0.5, 0.2152], ["Ga", 0.6667, 0.8333, 0.2152], ["Ga", 0.5, 0.0, 0.2152], ["Ga", 0.6667, 0.3333, 0.2152], ["Ga", 0.8333, 0.6667, 0.2152], ["Ga", 0.8333, 0.1667, 0.2152], ["N", 0.1667, 0.6667, 0.2284], ["N", 0.3333, 1.0, 0.2284], ["N", 0.1667, 0.1667, 0.2284], ["N", 0.3333, 0.5, 0.2284], ["N", 0.5, 0.8333, 0.2284], ["N", 0.5, 0.3333, 0.2284], ["N", 0.6667, 0.6667, 0.2284], ["N", 0.8333, 1.0, 0.2284], ["N", 0.6667, 0.1667, 0.2284], ["N", 0.8333, 0.5, 0.2284], ["N", 0.0, 0.8333, 0.2284], ["N", 1.0, 0.3333, 0.2284], ["H", 0.3333, 1.0, 0.2496], ["H", 0.1667, 0.1667, 0.2496], ["H", 0.3333, 0.5, 0.2496], ["H", 0.5, 0.8333, 0.2496], ["H", 0.6667, 0.6667, 0.2496], ["H", 0.6667, 0.1667, 0.2496], ["H", 0.8333, 0.5, 0.2496], ["H", 0.0, 0.8333, 0.2496], ["H", 1.0, 0.3333, 0.2496], ["Si", 0.3086, 0.1098, 0.7289], ["O", 0.0898, 0.8815, 0.8847], ["Si", 0.7274, 0.2663, 0.8761], ["N", 0.4384, 0.4844, 0.8634], ["O", 0.3569, 0.2201, 0.6177], ["O", 0.0615, 0.1206, 0.6762], ["Si", 0.068, 0.9836, 0.6877], ["Si", 0.8171, 0.5508, 0.8593], ["O", 0.0136, 0.3122, 0.6634], ["O", 0.4991, 0.145, 0.9223], ["O", 0.9075, 0.0797, 0.9173], ["O", 0.9293, 0.1885, 0.7082], ["O", 0.8362, 0.6738, 0.8818], ["O", 0.5116, 0.3623, 0.9044], ["O", 0.7769, 0.228, 0.8474], ["P", 0.9651, 0.7779, 0.8982], ["N", 0.5099, 0.5173, 0.8097], ["O", 0.9563, 0.4369, 0.7086], ["Si", 0.7624, 0.4911, 0.6391], ["O", 0.5293, 0.7658, 0.7522], ["O", 0.999, 0.6788, 0.9193], ["P", 0.9003, 0.7785, 0.7839], ["O", 0.1919, 0.3447, 0.702], ["O", 0.3389, 0.6867, 0.6198], ["O", 0.8904, 0.8344, 0.9191], ["O", 0.2651, 0.0132, 0.7557], ["N", 0.4273, 0.486, 0.7573], ["P", 0.5262, 0.5107, 0.672], ["O", 0.5326, 0.6409, 0.6645], ["Si", 0.1702, 0.3677, 0.9331], ["O", 0.9678, 0.2088, 0.8707], ["P", 0.9231, 0.2419, 0.8409], ["O", 0.8118, 0.4132, 0.75], ["N", 0.6749, 0.8592, 0.6201], ["O", 0.1509, 0.9493, 0.6111], ["P", 0.7788, 0.4794, 0.7756], ["O", 0.0307, 0.3431, 0.9157], ["O", 0.0565, 0.893, 0.7849], ["P", 0.1747, 0.91, 0.6395], ["O", 0.6659, 0.4957, 0.846], ["O", 0.7808, 0.2037, 0.9011], ["O", 0.9233, 0.1585, 0.8182], ["O", 0.8804, 0.4736, 0.6567], ["P", 0.4045, 0.6274, 0.7546], ["Si", 0.4331, 0.5834, 0.9471], ["O", 0.506, 0.0242, 0.6194], ["N", 0.301, 0.0482, 0.8087], ["O", 0.8991, 0.6409, 0.7739], ["O", 0.3286, 0.5595, 0.7257], ["O", 0.1429, 0.7954, 0.9622], ["O", 0.213, 0.2332, 0.8119], ["O", 0.6467, 0.4886, 0.7667], ["O", 0.9547, 0.0144, 0.6204], ["O", 0.0287, 0.4583, 0.6178], ["P", 0.2766, 0.7048, 0.6465], ["O", 0.6324, 0.2916, 0.9633], ["O", 0.5607, 0.1154, 0.6729], ["O", 0.0608, 0.892, 0.6602], ["O", 0.8145, 0.763, 0.8077], ["Si", 0.4567, 0.9994, 0.6501], ["O", 0.8012, 0.4298, 0.8811], ["O", 0.3967, 0.8388, 0.6614], ["P", 0.217, 0.6655, 0.7926], ["O", 0.0493, 0.5413, 0.7948], ["Si", 0.0224, 0.4642, 0.6514], ["Si", 0.4263, 0.4512, 0.8964], ["O", 0.5055, 0.0279, 0.9644], ["O", 0.4666, 0.4759, 0.9638], ["O", 0.8348, 0.634, 0.6207], ["P", 0.5088, 0.4524, 0.839], ["O", 0.4835, 0.4853, 0.6149], ["O", 0.7391, 0.83, 0.9594], ["O", 0.8219, 0.141, 0.6194], ["O", 0.2128, 0.6538, 0.8272], ["N", 0.9601, 0.6041, 0.841], ["N", 0.2936, 0.6021, 0.778], ["O", 0.3667, 0.155, 0.9635], ["O", 0.3222, 0.2578, 0.7302], ["N", 0.1755, 0.5857, 0.6649], ["O", 0.1226, 0.2772, 0.9615], ["O", 0.9295, 0.8811, 0.7058], ["O", 0.49, 0.4632, 0.7024], ["P", 0.223, 0.9409, 0.7853], ["O", 0.6718, 0.0945, 0.716], ["P", 0.5944, 0.1688, 0.7031], ["O", 0.0009, 0.9693, 0.9627], ["O", 0.4747, 0.7148, 0.9688], ["P", 0.4993, 0.4465, 0.7814], ["P", 0.0033, 0.6749, 0.9514], ["O", 0.2193, 0.3435, 0.6195], ["P", 0.8471, 0.4653, 0.7178], ["N", 0.8731, 0.6958, 0.9621], ["P", 0.7809, 0.0548, 0.7037], ["P", 0.0592, 0.2542, 0.6873], ["P", 0.9207, 0.1991, 0.9021], ["P", 0.3593, 0.3538, 0.6268], ["O", 0.3147, 0.0152, 0.653], ["O", 0.7544, 0.0057, 0.675], ["O", 0.0296, 0.4067, 0.8397], ["O", 0.8437, 0.8143, 0.7555], ["Si", 0.3541, 0.4202, 0.724], ["O", 0.2713, 0.3526, 0.911], ["O", 0.9816, 0.5342, 0.9615], ["O", 0.4432, 0.2841, 0.8346], ["O", 0.8328, 0.5877, 0.7131], ["O", 0.4945, 0.5938, 0.9163], ["O", 0.2634, 0.5287, 0.945], ["O", 0.1792, 0.7746, 0.6335], ["P", 0.3267, 0.2025, 0.8108], ["P", 0.4541, 0.2066, 0.8958], ["O", 0.3085, 0.1258, 0.8887], ["O", 0.6766, 0.3559, 0.6195], ["P", 0.875, 0.8391, 0.9508], ["O", 0.6498, 0.4892, 0.6627], ["N", 0.2339, 0.8072, 0.7835], ["P", 0.9075, 0.9364, 0.7346], ["O", 0.0335, 0.0646, 0.7427], ["O", 0.7757, 0.9547, 0.7271], ["O", 0.7642, 0.4038, 0.8011], ["O", 0.4621, 0.1205, 0.7198], ["O", 0.56, 0.1974, 0.8754], ["P", 0.0475, 0.549, 0.8277], ["O", 0.4311, 0.2826, 0.7836], ["P", 0.5, 0.1568, 0.9538], ["O", 0.2085, 0.0205, 0.7034], ["O", 0.3862, 0.3696, 0.6586], ["O", 0.688, 0.3239, 0.704], ["P", 0.8089, 0.9976, 0.6237]]}, "definitions": "The barrier for holes is the channel's valence edge less the insulator's, and that for electrons is the insulator's conduction edge less the channel's. By our own rule, the glass's valence edge passes over one filled level for every 20 anions, which in oxides usually puts it 0.2 to 0.7 eV under the highest, and with nitrogen can put it further. Its conduction edge passes over up to as many empty levels that are spread over fewer than ten atoms.", "notes_on_the_results": {"why_null": "Most of this design's stacks have no gap, so charge can cross their interfaces and pin the line-up. The mean barriers are left null, as are those of each stack with no gap."}, "run_times": ["r²SCAN and HSE06 on the channel's crystal (4 atoms): 11 s on 16 vCPUs (Intel Xeon).", "melt, quench and vibrations of the glass with PET-MAD, 6 runs (110 atoms): 2,059 to 2,691 s each on 4 vCPUs (AMD EPYC).", "r²SCAN relaxation of the glass in the DFT code, with no result: 6,489 s on 16 vCPUs (Intel Xeon).", "r²SCAN relaxation of the glass in the DFT code, 5 runs (110 atoms): 301 to 938 s each on 16 vCPUs (Intel Xeon).", "levels of the glass in the DFT code, once with HSE06 and twice with dielectric-dependent PBE0, 5 runs (110 atoms): 314 to 472 s each on 16 vCPUs (Intel Xeon).", "melt and quench of the insulator on the channel with PET-MAD, 10 runs (296 atoms): 1,608 to 2,346 s each on 16 vCPUs (AMD EPYC).", "r²SCAN relaxation of the stack in the DFT code, 10 runs (386 atoms): 638 to 2,522 s each on 16 vCPUs (Intel Xeon)."]}